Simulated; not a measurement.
{"formula": "Sr5CaO6", "space_group": "C2/m", "property": "spin–orbit splittings at the band edges", "method": {"name": "r²SCAN with spin–orbit coupling", "program": "dft", "known_error": "In our tests on 11 semiconductors with no atom heavier than tellurium, r²SCAN's split-off energies were typically 5% under the measured ones (in Carrier and Wei, arXiv:cond-mat/0403409), while its gaps are usually too narrow, and its spin splittings have had only one test against measurement (Sakano et al., arXiv:1205.3005)."}, "notes": ["The bands, and so the gap, were made self-consistent with spin–orbit coupling, with no atom moved.", "The crystal has an inversion, which with time reversal keeps every level twofold, so no band's spins are split.", "Coordinates of k are in the reciprocal axes of the conventional cell.", "The remaining notes are on the crystal's structure and ground state.", "The gap in r²SCAN is typically 20 to 30% too narrow, by our tests."], "values": {"r²SCAN_gap_without_the_coupling_eV": 3.83, "r²SCAN_gap_with_the_coupling_eV": 3.81, "valence_top_at": "Γ", "conduction_bottom_at": "zone-boundary point k = (0, 1, 0)", "valence_split_off_energy_eV": 0.058, "valence_spin_splitting_meV": 0, "valence_spin_splitting_coefficient_α_eV_Å": 0, "conduction_spin_splitting_meV": 0, "conduction_spin_splitting_coefficient_α_eV_Å": 0}, "structure": {"cell": {"a": 6.251, "b": 10.827, "c": 6.246, "beta": 109.48}, "sites": [["Sr", "2a", 0, 0, 0], ["Sr", "4g", 0, 0.3348, 0], ["Sr", "4h", 0, 0.1668, 0.5], ["Ca", "2d", 0, 0.5, 0.5], ["O", "4i", 0.2582, 0, 0.744], ["O", "8j", 0.2436, 0.3383, 0.7456]], "relaxed_in": "r²SCAN", "starting_structure": "a calculated one from the Alexandria database"}, "ground_state": {"method": "r²SCAN", "program": "dft", "energy_above_hull_meV_per_atom": 17, "magnetic_order": "none"}, "notes_on_the_results": {"notes": ["Without the coupling, the valence edge at Γ has three levels within 6.2 meV. With it, the second pair of levels there lies 4.0 meV lower than the first, and the third 60 meV lower. That fits one threefold level which the crystal field has split, with a split-off energy of 58 meV, though the levels' orbitals weren't examined.", "Without the coupling, the conduction edge isn't a threefold level that lies clear of the other bands, so it gets no split-off energy."]}, "run_times": {"this_property": ["r²SCAN+SOC single point with band energies (12 atoms, 60 k-points, with a search for the band edges): 2.3 min on 16 vCPUs (AMD EPYC)."]}}